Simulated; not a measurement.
{"property": "adsorption energy", "adsorbate": "F", "adsorbate_name": "fluorine atom", "adsorbate_formula": "F", "surface": "bare α-MoO₃(010)", "series": ["Adsorption of single atoms on bare α-MoO₃(010), changing the element", "Adsorption of the radicals CH3, NH2, OH and F on bare α-MoO₃(010), changing the element", "Adsorption of F on bare oxides, changing the oxide"], "definition": "The energy of the slab with one adsorbate, less those of the relaxed clean slab and the free adsorbate, so that a negative one means binding. It has no zero-point, thermal or spin–orbit term.", "method": "Plane-wave PAW DFT, with a dipole correction and Gaussian smearing of 0.01 eV, extrapolated to none. r²SCAN+rVV10 relaxed the slabs at a cutoff of 570 eV with a shifted 2×2 mesh. rev-vdW-DF2, RPBE-D3, HSE06-D3 and ωB97M-V are self-consistent single points on those structures, at 510 eV (570 for ωB97M-V). D3 is the dftd3 library's, with zero damping for RPBE and Becke–Johnson damping for HSE06. The free adsorbate is in a box, at Γ. The DFT code's cutoffs are the middle of a smooth edge, and its single points have its search for lower electronic states. Its runs with the adsorbate are spin-polarised, with the total moment held.", "slab": "The slab was cut from the bulk crystal, with one double layer of octahedra, of which the lower Mo and two in three of their O are held. Its cell has 54 O and 18 Mo, and one adsorbate on one side, which is 0.77 per nm².", "search": "The learned potential PET-MAD with D3 proposed poses from 64 starts and 8 further moves. DFT took a few steps in 6 trials, and went on to relax 3. The search didn't look for reactions with the surface or for sites beneath it, which may lie lower. Starts were put in contact, so a barrier may lie between the gas and a structure here.", "known_errors": "Against 25 measured energies of small molecules on bare MgO, TiO₂ and ZnO, r²SCAN+rVV10 passed our check. It missed them by 0.12 eV on average (20% of their mean), always binding too strongly, and changes between like cases by 0.08 eV (23%). The other methods' errors in the energies were 9% in rev-vdW-DF2, 17% in RPBE-D3, 24% in HSE06-D3 and 19% in ωB97M-V. None of those adsorbates had F, so this case counts as unchecked. In 76 adsorptions of molecules on silicon and, less often, its oxide and nitride, mostly weak ones, the mean differences from our values corrected to CCSD(T) were 8% (0.05 eV) for r²SCAN+rVV10, 10% for rev-vdW-DF2, 12% for ωB97M-V, 15% for RPBE-D3 and 17% for HSE06-D3. In 70 random cases, two searches that were at least as thorough as this one differed by over 0.05 eV in five (by up to 1.2 eV, or about 50%), and in a sixth only one of them found a minimum with the molecule whole. So a lower structure is missed in a few per cent or more. In 25 cases, 1.3 to 2 times the area moved the energy by 0.02 eV on average (1%), and 0.19 at most. In 27 cases on nine crystalline faces, a slab half as thick again moved it by 0.01 eV on average (1%) and 0.08 at most, but on rutile TiO₂(110) the thickness moved it by up to 0.3 eV (12%).", "notes": ["The face's indices are those of the setting Pbnm. The slab is one sheet, which is too thin for a step that removes Mo."], "adsorption_energy_eV": {"r²SCAN+rVV10": -0.88, "rev-vdW-DF2": -0.99, "RPBE-D3": -0.6, "HSE06-D3": -0.37, "ωB97M-V": -0.42}, "the_same_from_half_of_F2_eV": {"r²SCAN+rVV10": -0.02, "rev-vdW-DF2": 0.19, "RPBE-D3": 0.38, "HSE06-D3": 0.4, "ωB97M-V": 0.4}, "in_r²SCAN+rVV10": {"geometry": {"about": "A bond here is a distance within 0.4 Å of the sum of two covalent radii, or 0.3 Å with H.", "binding": "It is bonded to 1 Mo of the surface.", "bonds_to_the_surface": {"adsorbate F to surface Mo (which had bonds to 6 O)": {"ang": [1.98], "bond_index_ICOBI": [0.53]}}, "height_of_its_lowest_F_over_the_outermost_O_ang": -0.55, "largest_move_in_the_slab_but_for_H_ang": {"O": 0.57}, "shortest_distance_to_its_periodic_images_ang": 11.04}, "parts_of_the_energy_eV": {"straining_the_slab": 1.47, "joining_the_two_in_those_shapes": -2.35}, "rVV10's_term_within_the_whole_eV": -0.12, "bader_charges_e": {"net_on_the_adsorbate's_atoms": -0.55, "at_its_closest_bonds_before_and_after": {"surface Mo (which had bonds to 6 O)": [2.8, 2.85]}}, "shift_of_the_vacuum_level_on_adsorption_eV": -0.01, "moments_muB": {"free_adsorbate": 1.0, "clean_slab": 0.0, "slab_with_the_adsorbate": 1.0, "of_which_on_the_adsorbate_by_hirshfeld": 0.2, "largest_on_an_atom_of_the_slab": {"O": 0.74}}, "vibrations": {"about": "Harmonic and unscaled. The slab is fixed but for atoms bonded to the adsorbate (unless 6.5 or more times as heavy as their partner), so some modes are partly the slab's. The zero-point change is with all of it fixed. The adsorbed list has only modes with over 12% of their kinetic energy on the adsorbate. Modes against the surface are rough, and those under 100 cm⁻¹ aren't listed.", "adsorbed_per_cm": [499], "change_of_zero_point_energy_on_adsorption_eV": 0.06}, "other_relaxed_structures": [{"binding": "It is bonded to 1 Mo of the surface. Within the slab 1 Mo–O bond opened.", "closest_bonds": ["adsorbate F to surface Mo (which had bonds to 6 O), 1.87 Å"], "energy_from_the_same_zero_eV": -0.81}], "structure": {"about": "In Å, from the slab's nearest atom, with z along the outward normal.", "cell_ang": [[11.036, 0.0, 0.0], [0.0, 11.71, 0.0], [0.0, 0.0, 23.0]], "adsorbate": ["F 1.15 1.31 0.94"], "nearest_atoms_of_the_slab": ["Mo 0.00 0.00 0.00", "O -0.35 1.85 -0.39", "O 1.80 -0.31 -0.71", "O -0.41 -0.48 1.53", "O 3.61 1.85 -0.42", "O 3.67 -0.04 1.49", "O -0.11 3.89 1.49", "O 1.73 3.70 -0.69", "Mo 3.63 0.12 -0.16", "Mo -0.09 4.07 -0.17", "O 3.60 3.84 1.50", "O -1.86 -0.13 -0.71", "Mo 3.59 4.00 -0.16", "O -0.06 -2.02 -0.50", "O 1.78 1.71 -2.85"]}}, "orbital_levels_from_the_vacuum_eV": {"about": "A thin slab's edges differ from a thick crystal's, and may be those of either face. An empty level within 1.2 eV of the vacuum is left out.", "r²SCAN+rVV10": {"clean_slab_over_the_whole_zone": {"highest_filled": -8.9, "lowest_empty": -6.58}, "free_adsorbate": {"highest_filled": -10.74, "lowest_empty": -8.07}, "clean_slab_on_the_mesh": {"highest_filled": -9.01, "lowest_empty": -6.4}, "with_the_adsorbate_on_the_mesh": {"highest_filled": -9.0, "lowest_empty": -7.35, "shares_of_those_on_the_adsorbate": [0.0, 0.19]}}, "HSE06": {"clean_slab_over_the_whole_zone": {"highest_filled": -9.62, "lowest_empty": -6.35}, "free_adsorbate": {"highest_filled": -12.13, "lowest_empty": -7.11}, "clean_slab_on_the_mesh": {"highest_filled": -9.74, "lowest_empty": -6.15}, "with_the_adsorbate_on_the_mesh": {"highest_filled": -9.72, "lowest_empty": -6.81, "shares_of_those_on_the_adsorbate": [0.0, 0.17]}}}, "runs_below": "They are those on the slab with its adsorbate, and any that ran out of memory. The references' had like inputs, and are left out with their warnings. The first steps were stopped after six on purpose, which the DFT code can call a failure.", "run_times": ["search for poses with the learned potential PET-MAD-S 1.6.0 and D3 (73 atoms): 335 s on 16 vCPUs (Intel Xeon).", "r²SCAN+rVV10 first steps from several poses in the DFT code, 2 runs (73 atoms): 446 to 1,845 s each on 8 vCPUs (AMD EPYC, Intel Xeon).", "r²SCAN+rVV10 relaxation, 3 runs (73 atoms): 243 to 1,014 s each on 8 vCPUs (AMD EPYC).", "r²SCAN+rVV10 forces at displaced structures, for vibrations, in the DFT code (73 atoms): 1,310 s on 8 vCPUs (AMD EPYC).", "r²SCAN+rVV10 single point, 2 runs (73 atoms): 279 to 595 s each on 8 vCPUs (AMD EPYC).", "rev-vdW-DF2 and RPBE single points (73 atoms): 367 s on 8 vCPUs (AMD EPYC).", "HSE06 single point (73 atoms): 34 s on one H200.", "ωB97M-V single point (73 atoms): 93 s on one H200."]}